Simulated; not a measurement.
{"formula": "LiTlAg2Br6", "space_group": "R3", "property": "electric field gradients and quadrupole couplings", "method": {"name": "r²SCAN+rVV10", "program": "dft", "known_error": "In our tests on 74 crystals, 83 quadrupole couplings of various elements lay typically 10% from the measured ones, and within 25% four times in five, though small ones can be far off."}, "notes": ["The gradients are for atoms at rest. Vzz is the tensor's principal value of largest size. A coupling is the size of eQVzz/h, for the isotope's tabulated quadrupole moment Q (Stone, IAEA, INDC(NDS)-0833, 2021). A site's number counts its element's sites in the structure's order.", "Spin–orbit coupling is left out, which can move the gradients at and beside Tl. In our tests it moved some heavy elements' by next to nothing, and Bi's in Bi₂Se₃ by over half.", "We haven't compared a gradient at Tl with measurement, so the known error doesn't cover it.", "The remaining notes are on the crystal's structure and ground state.", "r²SCAN+rVV10 puts Cu's and Ag's filled d levels too high, so such a compound's gap is typically 1 to 2 eV too narrow, and can close."], "caution": "Some of these results are doubtful; see the notes after them.", "values": {"sites": {"Li": {"Vzz_1e21_V_per_m2": 0.009, "asymmetry": 0.0, "isotope": "7Li", "quadrupole_coupling_size_MHz": 0.0091, "highest_NQR_line_MHz": 0.0045}, "Tl": {"Vzz_1e21_V_per_m2": 0.75, "asymmetry": 0.0}, "Ag1": {"Vzz_1e21_V_per_m2": 2.18, "asymmetry": 0.0}, "Ag2": {"Vzz_1e21_V_per_m2": 1.84, "asymmetry": 0.0}, "Br1": {"Vzz_1e21_V_per_m2": 20.0, "asymmetry": 0.86, "Vzz_axis": "towards a neighbouring Tl", "isotope": "79Br", "quadrupole_coupling_size_MHz": 149, "highest_NQR_line_MHz": 83.2}, "Br2": {"Vzz_1e21_V_per_m2": 27.7, "asymmetry": 0.52, "Vzz_axis": "towards a neighbouring Tl", "isotope": "79Br", "quadrupole_coupling_size_MHz": 207, "highest_NQR_line_MHz": 108}}}, "structure": {"cell": {"a": 7.029, "c": 18.792}, "sites": [["Li", "3a", 0, 0, 0], ["Tl", "3a", 0, 0, 0.4898], ["Ag", "3a", 0, 0, 0.2893], ["Ag", "3a", 0, 0, 0.7947], ["Br", "9b", 0.0259, 0.6803, 0.0644], ["Br", "9b", 0.0327, 0.3464, 0.5678]], "relaxed_in": "r²SCAN+rVV10", "starting_structure": "a calculated one from the Alexandria database"}, "ground_state": {"method": "r²SCAN+rVV10", "program": "dft", "energy_above_hull_meV_per_atom": 24, "magnetic_order": "none"}, "notes_on_the_results": {"notes": ["By Löwdin's projections, Br1's p orbital along the axis of Vzz holds 1.68 electrons, and the two across it 1.89 each on average; Br2's p orbital along the axis of Vzz holds 1.64 electrons, and the two across it 1.89 each on average. These counts move charge from anions to cations, so they compare only between sites with like neighbours, and to about 0.03 electron. In our tests such counts followed large changes of a gradient, but not always those of about 10%.", "Where the asymmetry is near 1, Vzz's sign and axis say little."]}, "run_times": {"this_property": ["r²SCAN+rVV10 single point with electric field gradients (10 atoms, 162 k-points): 51 s on 4 vCPUs (Intel Xeon).", "r²SCAN+rVV10 single point (10 atoms, 162 k-points): 57 s on 4 vCPUs (Intel Xeon).", "Together these used 7.2 vCPU-minutes."]}}